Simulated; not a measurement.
{"formula": "C22H16N2O12", "space_group": "P-1", "property": "spin–orbit splittings at the band edges", "method": {"name": "r²SCAN with spin–orbit coupling", "program": "dft", "known_error": "In our tests on 11 semiconductors with no atom heavier than tellurium, r²SCAN's split-off energies were typically 5% under the measured ones (in Carrier and Wei, arXiv:cond-mat/0403409), while its gaps are usually too narrow, and its spin splittings have had only one test against measurement (Sakano et al., arXiv:1205.3005)."}, "notes": ["The bands, and so the gap, were made self-consistent with spin–orbit coupling, with no atom moved.", "The crystal has an inversion, which with time reversal keeps every level twofold, so no band's spins are split.", "Coordinates of k are in the reciprocal axes of the conventional cell.", "The remaining notes are on the crystal's structure and ground state.", "In a crystal of molecules, the gap in r²SCAN+rVV10 was typically 35 to 45% narrower than by G₀W₀ in our tests."], "values": {"r²SCAN_gap_without_the_coupling_eV": 3.05, "r²SCAN_gap_with_the_coupling_eV": 3.05, "valence_top_at": "Γ", "conduction_bottom_at": "zone-boundary point k = (0.5, 0.5, 0.5)", "valence_spin_splitting_meV": 0, "valence_spin_splitting_coefficient_α_eV_Å": 0, "conduction_spin_splitting_meV": 0, "conduction_spin_splitting_coefficient_α_eV_Å": 0}, "structure": {"cell": {"a": 7.086, "b": 7.373, "c": 9.874, "alpha": 71.28, "beta": 85.63, "gamma": 76.25}, "sites": [["C", "2i", 0.0211, 0.0613, 0.1197], ["C", "2i", 0.0713, 0.0951, 0.2552], ["C", "2i", 0.0954, 0.8082, 0.9975], ["C", "2i", 0.11, 0.8749, 0.1122], ["C", "2i", 0.2136, 0.6026, 0.0125], ["C", "2i", 0.2335, 0.4024, 0.4872], ["C", "2i", 0.2798, 0.1999, 0.5499], ["C", "2i", 0.2801, 0.5198, 0.5578], ["C", "2i", 0.3739, 0.1186, 0.6821], ["C", "2i", 0.4156, 0.2416, 0.7502], ["C", "2i", 0.4332, 0.9008, 0.7426], ["H", "2i", 0.0583, 0.628, 0.8248], ["H", "2i", 0.1645, 0.467, 0.3834], ["H", "2i", 0.1976, 0.7753, 0.2024], ["H", "2i", 0.2444, 0.1036, 0.4972], ["H", "2i", 0.2498, 0.6788, 0.5173], ["H", "2i", 0.4006, 0.5299, 0.7338], ["H", "2i", 0.4139, 0.3192, 0.119], ["H", "2i", 0.4841, 0.1918, 0.854], ["O", "2i", 0.0321, 0.2735, 0.2625], ["O", "2i", 0.1552, 0.9557, 0.3529], ["O", "2i", 0.1885, 0.5139, 0.9275], ["O", "2i", 0.3357, 0.5254, 0.1125], ["O", "2i", 0.3885, 0.7977, 0.6803], ["O", "2i", 0.4657, 0.1664, 0.1394], ["N", "2i", 0.3687, 0.4358, 0.6857]], "relaxed_in": "r²SCAN+rVV10", "starting_structure": "a measured one from the Crystallography Open Database"}, "ground_state": {"method": "r²SCAN+rVV10", "program": "dft", "energy_above_hull_meV_per_atom": 184, "magnetic_order": "none"}, "notes_on_the_results": {"notes": ["Without the coupling, neither edge is a threefold level that lies clear of the other bands, so no split-off energy is given."]}, "run_times": {"this_property": ["r²SCAN single point, 2 runs (52 atoms): 7 s (24 k-points) and 21 s (100 k-points) on 16 vCPUs (AMD EPYC).", "r²SCAN single point with band energies, 3 runs (52 atoms, 24 k-points): from 9 s (bands at 15 k-points) to 20 s (bands at 91 k-points) on 16 vCPUs (AMD EPYC), summing to 41 s.", "r²SCAN+SOC single point with band energies (52 atoms, 24 k-points, with a search for the band edges over many further k-points): 22 s on 16 vCPUs (AMD EPYC).", "Together these used 24 vCPU-minutes."]}}